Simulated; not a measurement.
{"formula": "Ca2MnAs2", "space_group": "Ibam", "property": "lattice thermal conductivity", "of": {"temperature_K": 600}, "method": {"name": "the phonons' Boltzmann equation with three-phonon, four-phonon and isotope scattering but none by spins, and wave-like tunnelling between branches, on forces from r²SCAN", "program": "The DFT code, phono3py 4.13 and FourPhonon 1.3, with our own scripts for the force constants", "known_error": "In our test of r²SCAN near 300 K on 44 crystals that are bonded in three dimensions, it lay typically 13% above single crystals' measured values and 50% above polycrystals', and one in ten was off by a factor of 2. None of those was a metal or a magnet, or held hydrogen."}, "notes": ["The crystal is taken as perfectly ordered, and any mixing of its elements on one kind of site, as in a solid solution, would usually lower the conductivity, and greatly if their masses differ widely.", "The conductivity is a mean over directions, for the perfect lattice as it is at 0 K, whether or not that survives to this temperature.", "The force constants were fitted to the forces in 64 randomly displaced supercells, with Born charges found by perturbation theory with PBEsol+U, on the crystal as relaxed in that, with a U of 3.9 eV on Mn.", "The strongest bonds set the cubic forces' share, which says little of a loosely held atom.", "The carriers' medians are weighted by the heat that each mode carries, and that of the free path needn't be the product of the other two. These medians follow whichever modes still carry the heat, so more scattering can raise them.", "Branches are counted from the lowest at each wavevector.", "The phonons' mesh has 990 wavevectors, and a listed mode's share of the heat is that of all its equivalent wavevectors together. The modes nearest Γ also stand for the longer waves that the mesh misses, so their shares, and those of the lowest frequencies, depend on the mesh.", "Tunnelling between branches is in the conductivity, and is left out of the shares of the heat and of the medians.", "The heat capacity and the diffusivity too are the vibrations' alone.", "Wavevectors q are in the reciprocal axes of the conventional cell.", "The remaining notes are on the crystal's structure and ground state.", "r²SCAN can choose the wrong magnetic order, or give one to a crystal that really has none."], "caution": "The crystal's structure or ground state is in some doubt; see the notes after the results.", "structure": {"cell": {"a": 6.591, "b": 12.15, "c": 6}, "sites": [["Ca", "8j", 0.1796, 0.3583, 0], ["Mn", "4a", 0, 0, 0.25], ["As", "8j", 0.2259, 0.1148, 0]], "relaxed_in": "r²SCAN", "starting_structure": "a calculated one from the Alexandria database"}, "values": {"conductivity_W_per_m_K": 1.7, "conductivity_by_axis_W_per_m_K": {"a": 1.6, "b": 1.2, "c": 2.1}, "isotopically_pure_conductivity_W_per_m_K": 1.7, "conductivity_in_100_nm_grains_W_per_m_K": 1.3, "conductivity_by_axis_within_one_100_nm_grain_W_per_m_K": {"a": 1.3, "b": 0.93, "c": 1.7}, "frequency_below_which_heat_is_carried_in_100_nm_grains_cm-1": {"50%": 56, "90%": 151}, "percent_of_heat_by_the_lowest_three_branches_in_100_nm_grains": 72, "lattice_thermal_diffusivity_mm2_per_s": 0.97, "isochoric_heat_capacity_MJ_per_m3_K": 1.7, "heat_carriers": {"median_free_path_nm": 15, "median_speed_km_per_s": 2.6, "median_lifetime_ps": 5.0, "percent_of_heat_capacity_that_carries_half_the_heat": 0.84}, "frequency_below_which_heat_is_carried_cm-1": {"50%": 46, "90%": 133}, "percent_of_heat_by_frequency_cm-1": {"0 to 20": 14, "20 to 40": 30, "40 to 60": 20, "60 to 80": 14, "80 to 100": 7, "100 to 120": 3, "120 to 140": 2, "140 to 160": 2, "160 to 180": 2, "over 180": 5}, "percent_of_heat_by_branch": {"1": 25, "2": 28, "3": 25, "4": 3, "5": 3, "6": 1, "7 to 30": 14}, "modes_that_carry_the_most_heat": [{"branch": 2, "at": "q = (0, 1/5, 0)", "equivalent_wavevectors": 2, "frequency_cm-1": 15, "speed_km_per_s": 2.7, "lifetime_ps": 84, "percent_of_heat": 2.8}, {"branch": 3, "at": "q = (1/9, 1/5, 1/11)", "equivalent_wavevectors": 8, "frequency_cm-1": 46, "speed_km_per_s": 4.7, "lifetime_ps": 9.2, "percent_of_heat": 2.8}, {"branch": 2, "at": "q = (1/9, 0, 1/11)", "equivalent_wavevectors": 4, "frequency_cm-1": 21, "speed_km_per_s": 2.8, "lifetime_ps": 40, "percent_of_heat": 2.4}, {"branch": 1, "at": "q = (0, 0, 1/11)", "equivalent_wavevectors": 2, "frequency_cm-1": 14, "speed_km_per_s": 2.8, "lifetime_ps": 69, "percent_of_heat": 2.2}, {"branch": 3, "at": "q = (0, 1/5, 1/11)", "equivalent_wavevectors": 4, "frequency_cm-1": 35, "speed_km_per_s": 4.6, "lifetime_ps": 13, "percent_of_heat": 2.1}, {"branch": 1, "at": "q = (0, 1/5, 0)", "equivalent_wavevectors": 2, "frequency_cm-1": 15, "speed_km_per_s": 2.6, "lifetime_ps": 70, "percent_of_heat": 2.1}, {"branch": 3, "at": "q = (1/9, 0, 0)", "equivalent_wavevectors": 2, "frequency_cm-1": 23, "speed_km_per_s": 4.0, "lifetime_ps": 26, "percent_of_heat": 2.0}, {"branch": 2, "at": "q = (1/9, 1/5, 0)", "equivalent_wavevectors": 4, "frequency_cm-1": 24, "speed_km_per_s": 3.0, "lifetime_ps": 26, "percent_of_heat": 1.9}], "heat_capacity_weighted_anharmonic_linewidth_percent_of_frequency": 3.6, "cubic_forces_at_classical_thermal_displacements_percent_of_harmonic": 27, "four_phonon_percent_of_heat_carrying_phonons_scattering": 13, "tunnelling_percent_of_conductivity": 14}, "ground_state": {"method": "r²SCAN", "program": "dft", "energy_above_hull_meV_per_atom": 0, "magnetic_order": "antiferromagnetic"}, "notes_on_the_results": {"notes": ["The forces are those of the antiferromagnetic state that was calculated, at 0 K. Its spins then have less symmetry than the crystal, so the fit averages the force constants over their domains, and misses the harmonic forces by 0.5%. Heat that the spins carry is left out, and so is their scattering of phonons. That scattering would lower the lattice's part, above all where the spins are disordered. In our test at 300 K, MnF₂, MnO and MnTe, and NiO and Fe₂O₃ with a U, came out at 0.7 to 1.4 times their measured conductivities, but Cr₂O₃ at 3.4 times.", "The conductivity would be 14% higher without four-phonon scattering, and unchanged in the relaxation-time approximation.", "Our own correction for the longest sound waves, which phono3py's mesh samples poorly, gives 11% of the conductivity.", "The grains' walls are taken to scatter every phonon. The conductivity in grains includes 0.23 W/(m K) of tunnelling, which was calculated again with the walls' scattering added to the modes' widths. The values by axis within one grain include tunnelling.", "Tunnelling isn't calculated again for the mean values without four-phonon scattering and with one isotope of each element, but is held at 0.23 W/(m K).", "By the fitted force constants, the lowest optical mode at Γ is 98 cm⁻¹, with 94% of its kinetic energy on As; and the lowest mode of the waves that double the cell, at q = (1/2, 1/2, 0), is 44 cm⁻¹, with 39% of its kinetic energy on As, 33% on Mn and 28% on Ca. A mode can be low because its atoms are heavy, so these shares needn't show which atom is held most loosely.", "A separate calculation of its harmonic spectrum, by frozen waves, found no imaginary mode at its own wavevectors.", "The remaining notes are on the crystal's structure and ground state.", "Without a U, the gap in r²SCAN of a compound with moments on an open d shell can be several times too narrow."]}, "run_times": {"this_property": ["Drawing of randomly displaced supercells: 1 s on 4 vCPUs (Intel Xeon).", "r²SCAN single point, 68 runs (spin-polarised): from 21 s (60 atoms, 6 k-points) to 3.2 min (100 atoms, 2×2×2 k-mesh) on 16 vCPUs, summing to 74 min.", "PBEsol+U single point (20 atoms, 25 k-points, spin-polarised): 18 s on 4 vCPUs (AMD EPYC).", "PBEsol+U single point (20 atoms, 100 k-points, spin-polarised): 9 s on 16 vCPUs (AMD EPYC).", "PBEsol+U relaxation (20 atoms, 25 k-points, spin-polarised, 6 steps): 13 s on 16 vCPUs (AMD EPYC).", "PBEsol+U single point with band energies, 2 runs (20 atoms, 100 k-points, spin-polarised): 22 s (bands at 19 k-points) and 39 s (bands at 65 k-points) on 16 vCPUs (AMD EPYC).", "PBEsol+U DFPT permittivity and Born charges with their ground state (20 atoms, 64 k-points, further k-points of its own for the field's response, spin-polarised): 2.5 min on 16 vCPUs (AMD EPYC).", "phono3py and FourPhonon, phonon Boltzmann transport with three-phonon scattering and randomly sampled four-phonon processes, after a fit of force constants to given forces (10 atoms, 990 three-phonon q-points): 3.2 min on 16 vCPUs (Intel Xeon).", "Together these used 22 vCPU-hours."]}}